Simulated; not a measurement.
{"material": "amorphous SiO₂/largely crystalline HfO₂ with an oxide layer of 75% Al and 25% Ga", "family": "dipole layers between amorphous silica and largely crystalline hafnia", "design": {"dopant": "Ga", "codopant": "Al", "share": 75}, "added_cations_1e14_per_cm2": {"Al": 5.44, "Ga": 1.81}, "method": "Learned potentials made this structure. NEP89 quenched the two films, and PET-MAD relaxed them, and then, with every mass set to 25 u, melted the middle of the stack at 5000 K, held it at 3200 K for 4.5 ps, cooled it to 1400 K in 9 ps and then to 100 K, and relaxed it. r²SCAN at 500 eV (PAW, Γ point, dipole correction) then relaxed it for up to 12 steps, towards 0.12 eV/Å. Atoms tagged 0 stayed where the potentials put them, and those tagged 2 moved as one body. The undoped stacks' and crystalline oxides' values were calculated beforehand in the DFT code, with the same PAW files. A threshold shift is the vacuum step of a blank, which is the same stack with a layer of HfO₂, less this stack's.", "check_against_measurements": "This method missed its check: for six elements, differences between mean shifts were 0.32 V off, where 0.25 was allowed and predicting no change gives 0.44. That supports a large change's direction, and not its size. The other quantities are unchecked. Measured with Al alone, in other stacks: +40 mV for each 10¹⁴/cm² (Suarez-Segovia et al., IEEE Electron Device Letters), and +0.12 V for 0.56 nm of its oxide (Zheng et al., IEEE Transactions on Electron Devices, 2022). No measured shift was compared for Ga.", "limits": "There is no silicon channel, gate metal or fixed charge, and the layer was put at the interface by hand. The potentials have no explicit long-range electrostatics. PET-MAD's energies favour large dipoles more than r²SCAN's do, so it probably exaggerates differences between layers. The slab's free faces can set its gap. The melt's height is fixed by an assumed volume for each oxide, which the added thickness mostly repeats.", "note": "This is one small glass. Its step scatters from glass to glass by 0.6 to 1.2 V, depending on the layer, so only the mean of many is a prediction. A state's shares are as the DFT code divides it among the atoms, and another division would give other shares.", "zero_of_the_shifts": "The blank only adds HfO₂ to HfO₂, which should shift nothing, yet its vacuum step lies 0.26 ± 0.05 V from that of the stack with no layer, for an unknown cause. So the zero of these shifts is unsure by about that much, and those from the blank were mostly more negative than the measured ones.", "threshold_shift_of_all_cells_V": {"mean": 0.193, "standard_error": 0.076, "cells": 128, "mean_from_the_stack_with_no_layer": 0.458}, "r2SCAN": {"vacuum_step_hafnia_less_silica_eV": -0.742, "slab_gap_eV": 4.011, "highest_filled_state_shares": {"Si": 0.0, "O": 0.94, "Hf": 0.04, "Al": 0.01, "Ga": 0.01}, "lowest_empty_state_shares": {"Si": 0.15, "O": 0.6, "Hf": 0.14, "Al": 0.1, "Ga": 0.0}, "threshold_shift_V": -1.34, "largest_force_left_eV_per_angstrom": 0.064, "dopants": {"Al": {"effective_coordination_number": 4.04, "oxygen_bond_angstrom": 1.81, "share_of_its_oxygens_on_Si": 0.62, "share_of_its_oxygens_on_Hf": 0.38}, "Ga": {"effective_coordination_number": 5.19, "oxygen_bond_angstrom": 1.944, "share_of_its_oxygens_on_Si": 0.09, "share_of_its_oxygens_on_Hf": 1.0}}, "Si_O_Si_bridges": 40, "oxygens_on_one_Si": 16, "O_O_bonds": 0}, "structure_from_the_learned_potentials": {"cell_angstrom": [10.5, 10.5, 28.0], "elements": "Si Si Si O O Si O Si O O O O O Si O Si O Si O O O Si O O Si O O O O O Si Si Si O Si Si O Si O O O O Si O Si O O O O O Si Si O O O Si Si O O O Si O O Si O O O O O O O O Hf O O O Hf O O O O O O O O O O O Hf Hf O O O O Hf O Hf Hf Hf Hf Hf O O O O Hf O Hf O Hf Hf O O O O Hf O O Hf O Hf Hf Hf O O Hf Hf O Hf Hf O O O O Hf O O O O O O O O O Al O Ga Al O O Ga O O Al O O O Al O Al O Al O O", "tags": "10000010011110101010001000001111110011000001101000111111111011110110100012221221221222211111122111212121121212221121112221122111221221211122122111111111111111111111", "positions_angstrom": [[4.399, 7.696, 11.226], [4.351, 6.326, 8.611], [2.448, 8.462, 7.762], [2.838, 4.144, 5.922], [7.627, 9.33, 5.064], [5.653, 1.527, 7.512], [5.147, 0.737, 8.833], [7.677, 0.293, 5.759], [6.146, 0.677, 6.192], [5.036, 10.283, 14.359], [6.354, 1.537, 15.687], [3.914, 6.522, 10.158], [3.526, 7.634, 12.548], [7.079, 5.138, 5.865], [7.472, 9.178, 10.774], [1.261, 4.443, 6.172], [1.911, 3.478, 10.114], [0.442, 7.311, 6.113], [4.328, 9.192, 10.51], [1.574, 8.473, 6.379], [0.241, 3.421, 5.371], [9.214, 2.897, 5.687], [6.16, 4.836, 15.122], [8.537, 1.519, 5.028], [8.112, 7.9, 5.694], [5.745, 7.101, 8.453], [7.882, 7.853, 7.315], [10.353, 6.924, 7.564], [9.872, 3.61, 9.819], [0.499, 1.55, 11.232], [0.253, 7.343, 9.113], [9.658, 2.272, 10.646], [7.443, 7.586, 11.112], [0.573, 5.919, 9.854], [7.291, 6.694, 8.304], [4.309, 4.074, 6.601], [4.699, 2.627, 14.047], [5.661, 1.286, 14.277], [3.362, 9.729, 8.11], [4.557, 2.524, 6.913], [8.149, 4.062, 5.303], [8.451, 0.153, 7.177], [8.473, 1.536, 8.045], [9.772, 8.39, 9.789], [3.93, 10.382, 9.487], [7.405, 5.312, 7.456], [1.568, 8.277, 9.084], [3.285, 7.091, 7.676], [7.002, 2.208, 8.115], [9.685, 7.836, 5.26], [5.222, 9.033, 15.403], [9.956, 7.865, 12.908], [7.832, 6.615, 9.813], [1.699, 6.621, 14.926], [8.788, 2.444, 11.994], [7.514, 2.892, 12.971], [2.12, 2.111, 11.016], [9.012, 1.112, 9.618], [2.588, 2.362, 12.491], [4.376, 4.826, 8.035], [0.175, 6.568, 15.439], [5.938, 7.281, 11.598], [3.44, 4.96, 13.371], [0.766, 4.39, 9.383], [0.984, 4.418, 7.792], [2.902, 0.958, 10.181], [10.044, 5.106, 15.475], [9.368, 2.627, 7.285], [6.756, 1.435, 13.079], [7.318, 6.586, 5.13], [1.026, 5.926, 5.534], [5.529, 4.662, 5.675], [3.862, 1.664, 17.836], [3.787, 6.468, 21.149], [6.274, 1.222, 22.908], [3.787, 9.968, 21.151], [9.273, 1.058, 17.321], [6.316, 6.469, 20.952], [1.069, 6.464, 20.973], [0.297, 4.764, 19.254], [6.273, 4.72, 22.906], [3.474, 1.215, 22.969], [2.367, 1.295, 19.173], [8.714, 8.216, 22.972], [1.028, 4.715, 22.929], [6.274, 8.225, 22.902], [9.043, 2.962, 21.157], [7.771, 6.696, 17.041], [2.653, 3.145, 14.46], [10.377, 0.968, 13.623], [5.223, 1.152, 19.202], [2.364, 8.241, 19.159], [9.805, 7.675, 14.539], [6.316, 9.975, 20.948], [2.325, 6.466, 22.552], [5.246, 6.385, 17.216], [1.092, 6.601, 18.834], [6.724, 9.857, 18.732], [10.161, 1.213, 21.452], [2.229, 10.144, 15.771], [7.566, 9.967, 22.536], [10.347, 8.253, 19.259], [1.07, 9.967, 20.971], [6.478, 4.024, 12.515], [5.165, 4.791, 19.311], [2.325, 2.964, 22.552], [5.167, 8.241, 19.298], [10.158, 4.713, 21.454], [8.42, 9.706, 17.429], [7.566, 6.466, 22.539], [2.325, 9.966, 22.553], [9.043, 9.964, 21.155], [7.668, 8.101, 19.203], [0.654, 10.198, 17.031], [6.318, 2.965, 20.949], [1.069, 2.927, 18.81], [3.634, 8.586, 15.697], [7.697, 1.219, 18.725], [7.566, 2.963, 22.538], [3.474, 8.216, 22.968], [4.905, 4.718, 21.433], [3.879, 8.018, 17.816], [6.649, 6.322, 18.881], [1.071, 2.96, 20.97], [3.789, 2.967, 21.153], [1.418, 10.031, 18.919], [6.801, 3.072, 18.904], [8.272, 3.016, 16.916], [4.904, 8.22, 21.43], [4.906, 1.218, 21.432], [5.531, 3.262, 17.319], [1.03, 8.217, 22.929], [8.712, 4.713, 22.97], [7.792, 4.734, 19.114], [10.159, 8.216, 21.454], [2.957, 3.42, 18.31], [10.358, 1.158, 19.212], [3.201, 10.072, 17.701], [1.03, 1.217, 22.929], [8.716, 1.212, 22.971], [0.094, 7.138, 17.024], [9.044, 6.465, 21.16], [3.472, 4.717, 22.967], [3.31, 4.218, 15.896], [9.114, 9.629, 10.723], [0.825, 7.15, 12.48], [9.003, 7.99, 17.785], [6.48, 6.438, 15.869], [0.223, 2.646, 17.014], [9.816, 9.558, 12.399], [4.048, 4.776, 17.515], [8.593, 7.254, 12.224], [3.002, 1.466, 15.865], [5.141, 4.399, 13.633], [8.182, 3.26, 14.415], [9.39, 0.908, 15.247], [5.657, 9.381, 16.972], [6.831, 3.236, 15.892], [1.402, 10.409, 14.028], [9.746, 3.403, 15.585], [6.081, 7.802, 14.87], [2.372, 6.57, 13.293], [2.814, 6.211, 17.897], [0.563, 2.78, 14.336]]}, "structure_after_r2SCAN": {"cell_angstrom": [10.5, 10.5, 28.0], "elements": "Si Si Si O O Si O Si O O O O O Si O Si O Si O O O Si O O Si O O O O O Si Si Si O Si Si O Si O O O O Si O Si O O O O O Si Si O O O Si Si O O O Si O O Si O O O O O O O O Hf O O O Hf O O O O O O O O O O O Hf Hf O O O O Hf O Hf Hf Hf Hf Hf O O O O Hf O Hf O Hf Hf O O O O Hf O O Hf O Hf Hf Hf O O Hf Hf O Hf Hf O O O O Hf O O O O O O O O O Al O Ga Al O O Ga O O Al O O O Al O Al O Al O O", "tags": "10000010011110101010001000001111110011000001101000111111111011110110100012221221221222211111122111212121121212221121112221122111221221211122122111111111111111111111", "positions_angstrom": [[4.37, 7.764, 11.19], [4.351, 6.326, 8.611], [2.448, 8.462, 7.762], [2.838, 4.144, 5.922], [7.627, 9.33, 5.064], [5.653, 1.527, 7.512], [5.148, 0.754, 8.832], [7.677, 0.293, 5.759], [6.146, 0.677, 6.192], [4.834, 10.529, 14.128], [6.228, 1.741, 15.467], [3.891, 6.563, 10.146], [3.477, 7.777, 12.494], [7.079, 5.138, 5.865], [7.379, 9.203, 10.568], [1.261, 4.443, 6.172], [1.886, 3.542, 10.084], [0.442, 7.311, 6.113], [4.325, 9.252, 10.486], [1.574, 8.473, 6.379], [0.241, 3.421, 5.371], [9.214, 2.897, 5.687], [6.032, 5.085, 14.847], [8.537, 1.519, 5.028], [8.112, 7.9, 5.694], [5.745, 7.101, 8.453], [7.882, 7.853, 7.315], [10.353, 6.924, 7.564], [9.83, 3.651, 9.73], [0.47, 1.644, 11.155], [0.228, 7.383, 9.106], [9.628, 2.336, 10.576], [7.386, 7.648, 11.036], [0.526, 5.956, 9.855], [7.291, 6.694, 8.304], [4.309, 4.074, 6.601], [4.611, 2.884, 13.878], [5.515, 1.505, 14.067], [3.362, 9.729, 8.11], [4.557, 2.524, 6.913], [8.149, 4.062, 5.303], [8.451, 0.153, 7.177], [8.473, 1.536, 8.045], [9.727, 8.464, 9.686], [3.911, 10.421, 9.465], [7.405, 5.312, 7.456], [1.563, 8.284, 9.08], [3.285, 7.091, 7.676], [7.002, 2.208, 8.115], [9.685, 7.836, 5.26], [5.06, 9.26, 15.146], [9.893, 8.103, 12.741], [7.827, 6.608, 9.808], [1.558, 6.702, 14.732], [8.704, 2.514, 11.87], [7.374, 3.053, 12.75], [2.096, 2.156, 10.946], [9.005, 1.1, 9.599], [2.588, 2.38, 12.407], [4.376, 4.826, 8.035], [0.028, 6.774, 15.223], [5.899, 7.324, 11.56], [3.314, 5.128, 13.106], [0.737, 4.44, 9.364], [0.984, 4.418, 7.792], [2.849, 1.0, 10.092], [9.8, 5.36, 15.19], [9.368, 2.627, 7.285], [6.596, 1.61, 12.85], [7.318, 6.586, 5.13], [1.026, 5.926, 5.534], [5.529, 4.662, 5.675], [3.715, 1.95, 17.568], [3.643, 6.756, 20.869], [6.13, 1.51, 22.628], [3.643, 10.256, 20.871], [9.114, 1.331, 17.093], [6.173, 6.756, 20.672], [0.926, 6.752, 20.693], [0.162, 5.043, 18.982], [6.13, 5.008, 22.626], [3.331, 1.502, 22.689], [2.221, 1.576, 18.892], [8.57, 8.504, 22.692], [0.885, 5.003, 22.649], [6.13, 8.513, 22.622], [8.9, 3.249, 20.877], [7.626, 6.981, 16.767], [2.517, 3.382, 14.266], [10.218, 1.176, 13.442], [5.074, 1.44, 18.927], [2.227, 8.519, 18.894], [9.766, 7.978, 14.368], [6.172, 10.263, 20.668], [2.182, 6.753, 22.272], [5.109, 6.652, 16.937], [0.962, 6.873, 18.577], [6.58, 10.124, 18.472], [10.018, 1.501, 21.172], [2.106, 10.389, 15.533], [7.423, 10.254, 22.256], [10.21, 8.542, 18.983], [0.927, 10.254, 20.691], [6.361, 4.183, 12.24], [5.02, 5.074, 19.022], [2.182, 3.252, 22.272], [5.037, 8.514, 19.024], [10.015, 5.001, 21.174], [8.268, 9.979, 17.172], [7.423, 6.754, 22.259], [2.182, 10.253, 22.273], [8.9, 10.252, 20.875], [7.539, 8.373, 18.943], [0.525, 10.469, 16.771], [6.175, 3.252, 20.669], [0.926, 3.209, 18.542], [3.479, 8.795, 15.447], [7.552, 1.483, 18.491], [7.423, 3.25, 22.258], [3.33, 8.503, 22.688], [4.761, 5.006, 21.153], [3.739, 8.285, 17.562], [6.513, 6.603, 18.605], [0.927, 3.248, 20.69], [3.646, 3.255, 20.873], [1.287, 10.304, 18.652], [6.661, 3.342, 18.627], [8.101, 3.273, 16.669], [4.76, 8.507, 21.15], [4.763, 1.506, 21.152], [5.38, 3.514, 17.045], [0.886, 8.505, 22.649], [8.569, 5.0, 22.69], [7.64, 5.011, 18.841], [10.016, 8.504, 21.174], [2.81, 3.701, 18.062], [10.217, 1.44, 18.948], [3.075, 10.336, 17.442], [0.887, 1.505, 22.649], [8.573, 1.5, 22.691], [-0.056, 7.356, 16.791], [8.9, 6.753, 20.88], [3.329, 5.005, 22.687], [3.18, 4.478, 15.664], [8.997, 9.736, 10.526], [0.755, 7.381, 12.296], [8.863, 8.266, 17.523], [6.341, 6.692, 15.592], [0.068, 2.923, 16.746], [9.68, 9.748, 12.194], [3.908, 5.052, 17.275], [8.532, 7.404, 12.156], [2.846, 1.723, 15.611], [5.03, 4.61, 13.367], [8.02, 3.46, 14.181], [9.21, 1.156, 15.037], [5.506, 9.622, 16.703], [6.661, 3.469, 15.634], [1.213, 10.573, 13.827], [9.578, 3.645, 15.33], [5.941, 8.058, 14.592], [2.257, 6.726, 13.125], [2.679, 6.476, 17.658], [0.413, 3.006, 14.084]]}, "run_times": ["melt and quench of 2 cells with the learned potential PET-MAD, 64 runs (164 atoms): 2,020 to 6,448 s each on 4 vCPUs (AMD EPYC, Intel Xeon).", "r²SCAN relaxation, 128 runs (164 atoms): 102 to 666 s each on 16 vCPUs (AMD EPYC, Intel Xeon).", "HSE06 single point, 4 runs (164 atoms): 408 to 1,128 s each on 16 vCPUs (AMD EPYC, Intel Xeon)."]}